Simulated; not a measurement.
{"formula": "Hf3In", "space_group": "I4/mmm", "property": "relaxed structure and formation energy", "method": {"name": "r²SCAN", "program": "dft", "known_error": "On alloys and other crystals with few anions or none in our tests, it missed measured formation enthalpies by 0.05 eV per atom and volumes by 1.5% on average. Its competing phases and elements may have used any of our builds. Put on one zero, their energies agreed within 0.13 meV per atom in nine of ten, but about one magnetic run in fifty ended in another state."}, "notes": ["A learned potential took the relaxation's first steps, and DFT finished it. No distortion of lower symmetry was looked for, except any that an order of spins or orbitals brings, so the crystal may be unstable against one.", "The values with spin–orbit coupling rest on a further run, with no atom moved. All the others leave it out.", "The hull is built from a list of measured and predicted phases of these elements, in the same method. Most of those were relaxed by a learned potential and then loosely by DFT, which in a few left the potential's cell as it was.", "In our tests the cohesive energies of 22 transition metals missed by 0.4 eV per atom on average, and a compound carries its elements' errors in proportion.", "The states at the Fermi level are averaged over about 0.1 eV.", "A label such as Hf1 counts that element's sites, in the structure's order.", "The formation energy is relative to hcp Hf and tetragonal In."], "caution": "Some of these results are doubtful; see the notes after them.", "values": {"formation_energy_eV_per_atom": -0.185, "energy_above_hull_meV_per_atom": 0, "cohesive_energy_eV_per_atom": 5.56, "band_gap_eV": 0.0, "states_at_fermi_level_per_eV_per_atom": 0.74, "unenhanced_sommerfeld_coefficient_mJ_per_K2_per_mol_of_atoms": 1.75, "density_g_per_cm3": 12.4, "volume_Å3_per_atom": 21.77, "magnetic_order": "none", "formation_energy_with_spin_orbit_eV_per_atom": -0.186, "band_gap_with_spin_orbit_eV": 0.0, "states_at_fermi_level_with_spin_orbit_per_eV_per_atom": 0.74, "dimensions_of_bonding": 3, "is_polar": false, "nearest_neighbours_Å": {"Hf–Hf": 3.05, "Hf–In": 3.05}, "neighbours": {"Hf1": "4 In at 3.05 Å and 8 Hf at 3.18 Å [cuboctahedron]", "Hf2": "8 Hf (4 at 3.05 and 4 at 3.18 Å) and 4 In at 3.18 Å [cuboctahedron]", "In": "12 Hf (4 at 3.05 and 8 at 3.18 Å) [cuboctahedron]"}, "lowest_mixture_of_other_formulas": [{"formula": "Hf2In", "space_group": "I4/mmm", "share_of_atoms": 0.75, "formation_energy_eV_per_atom": -0.22, "structure_is_by_analogy": true}, {"formula": "Hf", "share_of_atoms": 0.25}], "energy_above_that_mixture_meV_per_atom": -20}, "structure": {"cell": {"a": 4.315, "c": 9.355}, "sites": [["Hf", "2a", 0, 0, 0], ["Hf", "4d", 0, 0.5, 0.25], ["In", "2b", 0, 0, 0.5]], "relaxed_in": "r²SCAN", "before_relaxation": {"source": "a calculated one from the Alexandria database", "space_group": "I4/mmm", "cell": {"a": 4.332, "c": 9.35}, "sites": [["Hf", "2a", 0, 0, 0], ["Hf", "4d", 0, 0.5, 0.25], ["In", "2b", 0, 0, 0.5]]}}, "notes_on_the_results": {"notes": ["Another structure of this formula, one built by analogy with a form of Zr₃In, in space group Pm-3m, lies 2 meV per atom above the crystal, which counts as a tie, and has nearly the same volume.", "The relaxed crystal is itself among the listed phases, one built by analogy with a form of Hf₃Tl.", "No lower state came from starting with parallel or opposed spins."]}, "run_times": {"relaxation_and_ground_state": ["The learned potential PET-MAD, first guess at the structure, which DFT may not use (4 atoms): 12 s on 4 vCPUs (AMD EPYC).", "r²SCAN single point, 12 runs: from 6 s (4 atoms, 400 k-points, light settings) to 26 s (8 atoms, 216 k-points, spin-polarised, light settings) on 4 vCPUs (AMD EPYC), summing to 2.4 min.", "r²SCAN relaxation (4 atoms, 432 k-points, 5 steps): 13 s on 4 vCPUs (AMD EPYC).", "r²SCAN relaxation (4 atoms, 3,087 k-points, 5 steps): 10 s on 16 vCPUs (AMD EPYC).", "r²SCAN single point with band energies (4 atoms, 600 k-points, bands at 284 k-points): 19 s on 4 vCPUs (AMD EPYC).", "r²SCAN single point with density of states (4 atoms, 1,728 k-points): 17 s on 4 vCPUs (AMD EPYC).", "r²SCAN+SOC single point with density of states (4 atoms, 1,728 k-points): 15 s on 16 vCPUs (AMD EPYC).", "Together these used 20 vCPU-minutes."]}}